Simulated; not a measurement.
{"formula": "CaCr2Al20", "space_group": "Fd-3m", "property": "electric field gradients and quadrupole couplings", "method": {"name": "r²SCAN", "program": "dft", "known_error": "In our tests on 74 crystals, none a known magnet or with a U, 83 quadrupole couplings lay typically 10% from the measured ones, but small ones can be far off, and in four salts with nearly degenerate d orbitals Fe's Mössbauer splittings were mostly 1.6 to 3 times too large."}, "notes": ["The gradients are for atoms at rest. Vzz is the tensor's principal value of largest size. A coupling is the size of eQVzz/h, for the isotope's tabulated quadrupole moment Q (Stone, IAEA, INDC(NDS)-0833, 2021). A site's number counts its element's sites in the structure's order.", "The gradients are those of the magnetic state, whose order, uneven filling of the orbitals or slight distortion can give a site a gradient or an asymmetry that the structure's symmetry forbids. Where it makes a site's atoms differ, the largest is given. An NQR line leaves out the hyperfine field of that order, which would split it.", "The remaining notes are on the crystal's structure and ground state.", "r²SCAN puts the magnetic metals Cr, Fe and Co too low in energy beside many of their compounds, so one that has been made can seem unstable, most of all where that element is among its competing phases.", "r²SCAN can give a metal moments that are too large, or that the real one lacks, and can choose the wrong order."], "caution": "Some of these results are doubtful; see the notes after them.", "structure": {"origin_choice": 2, "cell": {"a": 14.382}, "sites": [["Ca", "8a", 0.125, 0.125, 0.125], ["Cr", "16d", 0.5, 0.5, 0.5], ["Al", "16c", 0, 0, 0], ["Al", "48f", 0.4884, 0.125, 0.125], ["Al", "96g", 0.0584, 0.0584, 0.3262]], "relaxed_in": "r²SCAN", "starting_structure": "a calculated one from the Materials Project"}, "values": {"sites": {"Ca": {"Vzz_1e21_V_per_m2": 0.0}, "Cr": {"Vzz_1e21_V_per_m2": -1.9, "asymmetry": 0.0, "isotope": "53Cr", "quadrupole_coupling_size_MHz": 6.88, "highest_NQR_line_MHz": 3.44}, "Al1": {"Vzz_1e21_V_per_m2": -0.85, "asymmetry": 0.0, "Vzz_axis": "along ⟨111⟩ (towards a neighbouring Ca)", "isotope": "27Al", "quadrupole_coupling_size_MHz": 3.0, "highest_NQR_line_MHz": 0.901}, "Al2": {"Vzz_1e21_V_per_m2": -3.09, "asymmetry": 0.16, "Vzz_axis": "along ⟨110⟩ (towards a neighbouring Cr)", "isotope": "27Al", "quadrupole_coupling_size_MHz": 10.9, "highest_NQR_line_MHz": 3.27}, "Al3": {"Vzz_1e21_V_per_m2": 1.37, "asymmetry": 0.25, "Vzz_axis": "along ⟨110⟩", "isotope": "27Al", "quadrupole_coupling_size_MHz": 4.87, "highest_NQR_line_MHz": 1.44}}}, "ground_state": {"method": "r²SCAN", "program": "dft", "energy_above_hull_meV_per_atom": 6, "magnetic_order": "ferromagnetic"}, "notes_on_the_results": {"notes": ["At Al1, a coarser mesh of k-points changes the gradient by 6%.", "By Löwdin's projections, Al1's p orbital along the axis of Vzz holds 0.69 electrons, and the two across it 0.60 each on average; Al2's p orbital along the axis of Vzz holds 0.82 electrons, and the two across it 0.67 each on average; Al3's p orbital along the axis of Vzz holds 0.68 electrons, and the two across it 0.73 each on average. These counts move charge from anions to cations, so they compare only between sites with like neighbours, and to about 0.03 electron. In our tests an imbalance of under 0.2 electron followed the gradient poorly.", "At Cr, a coarser mesh of k-points may change the gradient by up to a quarter, or by 0.04 × 10²¹ V/m² where it is small."]}, "run_times": {"this_property": ["r²SCAN single point with electric field gradients, 2 runs (46 atoms, spin-polarised): 29 s (5×5×5 k-mesh) and 33 s (4×4×4 k-mesh) on 16 vCPUs (AMD EPYC).", "r²SCAN single point (46 atoms, 5×5×5 k-mesh, spin-polarised): 40 s on 16 vCPUs (AMD EPYC).", "Together these used 27 vCPU-minutes."]}}